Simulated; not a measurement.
{"formula": "MgHg2CdTe4", "space_group": "I-42m", "property": "lattice thermal conductivity", "of": {"temperature_K": 300}, "method": {"name": "the phonons' Boltzmann equation with three-phonon, four-phonon and isotope scattering, and wave-like tunnelling between branches, on forces from r²SCAN+rVV10", "program": "The DFT code, phono3py 4.13 and FourPhonon 1.3, with our own scripts for the force constants", "known_error": "In our test of r²SCAN near 300 K on 7 crystals with such strongly damped phonons, it was typically a factor of 1.4 from the measured value, and mostly too low."}, "notes": ["Mg and Hg are ordered here on sites with like surroundings, over which a real sample may mix them at random. The conductivity is the ordered model's. Scattering by disorder is left out, so the disordered alloy's may be several times lower, above all where it mixes unlike masses.", "The conductivity is a mean over directions, for the perfect lattice as it is at 0 K, whether or not that survives to this temperature.", "The force constants were fitted to the forces in 140 randomly displaced supercells, with Born charges found by perturbation theory with r²SCAN.", "The strongest bonds set the cubic forces' share, which says little of a loosely held atom.", "The carriers' medians are weighted by the heat that each mode carries, and that of the free path needn't be the product of the other two. These medians follow whichever modes still carry the heat, so more scattering can raise them.", "Branches are counted from the lowest at each wavevector.", "The phonons' mesh has 1,210 wavevectors, and a listed mode's share of the heat is that of all its equivalent wavevectors together. The modes nearest Γ also stand for the longer waves that the mesh misses, so their shares, and those of the lowest frequencies, depend on the mesh. The four-phonon rates are sampled at random, so the lifetime and share of a mode that is scattered mostly that way can be far off.", "Tunnelling between branches is in the conductivity, and is left out of the shares of the heat and of the medians.", "The grains' walls are taken to scatter every phonon. The values by axis within one grain have the bulk crystal's tunnelling.", "Wavevectors q are in the reciprocal axes of the conventional cell.", "The values leave out spin–orbit coupling.", "The remaining notes are on the crystal's structure and ground state.", "The ground state's two gaps alone don't show whether spin–orbit coupling has inverted the bands.", "Without spin–orbit coupling, a narrow gap in r²SCAN+rVV10 of a compound of Sb, Te, Hg or Tl can be too wide as well as too narrow.", "With spin–orbit coupling a gap in r²SCAN+rVV10 is usually too narrow, unless the bands are inverted, so it needn't be nearer the real one than the gap without."], "caution": "Some of these results are doubtful; see the notes after them.", "values": {"conductivity_W_per_m_K": 0.7, "conductivity_by_axis_W_per_m_K": {"a": 0.79, "b": 0.79, "c": 0.53}, "isotopically_pure_conductivity_W_per_m_K": 0.7, "conductivity_in_100_nm_grains_W_per_m_K": 0.52, "conductivity_by_axis_within_one_100_nm_grain_W_per_m_K": {"a": 0.6, "b": 0.6, "c": 0.37}, "frequency_below_which_heat_is_carried_in_100_nm_grains_cm-1": {"50%": 28, "90%": 69}, "percent_of_heat_by_the_lowest_three_branches_in_100_nm_grains": 47, "lattice_thermal_diffusivity_mm2_per_s": 0.6, "isochoric_heat_capacity_MJ_per_m3_K": 1.17, "heat_carriers": {"median_free_path_nm": 11, "median_speed_km_per_s": 1.3, "median_lifetime_ps": 10.0, "percent_of_heat_capacity_that_carries_half_the_heat": 1.1}, "frequency_below_which_heat_is_carried_cm-1": {"50%": 19, "90%": 64}, "percent_of_heat_by_frequency_cm-1": {"0 to 10": 24, "10 to 20": 27, "20 to 30": 13, "30 to 40": 6, "40 to 50": 11, "50 to 60": 5, "60 to 70": 7, "70 to 80": 3, "over 80": 3}, "percent_of_heat_by_branch": {"1": 23, "2": 22, "3": 16, "4": 2, "5": 2, "6": 2, "7 to 24": 32}, "modes_that_carry_the_most_heat": [{"branch": 2, "at": "q = (1/11, 0, 0)", "equivalent_wavevectors": 4, "frequency_cm-1": 7, "speed_km_per_s": 1.6, "lifetime_ps": 240, "percent_of_heat": 8.2}, {"branch": 1, "at": "q = (1/11, 0, 0)", "equivalent_wavevectors": 4, "frequency_cm-1": 7, "speed_km_per_s": 1.4, "lifetime_ps": 190, "percent_of_heat": 5.2}, {"branch": 3, "at": "q = (0, 0, 1/5)", "equivalent_wavevectors": 2, "frequency_cm-1": 15, "speed_km_per_s": 2.8, "lifetime_ps": 71, "percent_of_heat": 4.6}, {"branch": 1, "at": "q = (1/11, 0, 1/5)", "equivalent_wavevectors": 8, "frequency_cm-1": 7, "speed_km_per_s": 1.0, "lifetime_ps": 120, "percent_of_heat": 3.2}, {"branch": 3, "at": "q = (1/11, 0, 0)", "equivalent_wavevectors": 4, "frequency_cm-1": 13, "speed_km_per_s": 2.7, "lifetime_ps": 31, "percent_of_heat": 3.2}, {"branch": 1, "at": "q = (2/11, 0, 1/5)", "equivalent_wavevectors": 8, "frequency_cm-1": 12, "speed_km_per_s": 1.4, "lifetime_ps": 47, "percent_of_heat": 1.8}, {"branch": 1, "at": "q = (1/11, 1/11, 0)", "equivalent_wavevectors": 4, "frequency_cm-1": 7, "speed_km_per_s": 0.96, "lifetime_ps": 140, "percent_of_heat": 1.6}, {"branch": 1, "at": "q = (1/11, 1/11, 1/5)", "equivalent_wavevectors": 8, "frequency_cm-1": 10, "speed_km_per_s": 1.1, "lifetime_ps": 53, "percent_of_heat": 1.5}], "heat_capacity_weighted_anharmonic_linewidth_percent_of_frequency": 6.1, "cubic_forces_at_classical_thermal_displacements_percent_of_harmonic": 26, "four_phonon_percent_of_heat_carrying_phonons_scattering": 36, "tunnelling_percent_of_conductivity": 13}, "structure": {"cell": {"a": 6.513, "c": 12.954}, "sites": [["Mg", "2a", 0, 0, 0], ["Hg", "4d", 0, 0.5, 0.25], ["Cd", "2b", 0, 0, 0.5], ["Te", "8i", 0.2475, 0.2475, 0.1231]], "relaxed_in": "r²SCAN+rVV10", "starting_structure": "a calculated one from the Alexandria database"}, "ground_state": {"method": "r²SCAN+rVV10", "program": "dft", "energy_above_hull_meV_per_atom": 11, "magnetic_order": "none"}, "notes_on_the_results": {"notes": ["The conductivity would be 67% higher without four-phonon scattering, and 1% lower in the relaxation-time approximation.", "Our own correction for the longest sound waves, which phono3py's mesh samples poorly, gives 12% of the conductivity.", "Tunnelling isn't calculated again for the mean values without four-phonon scattering, with one isotope of each element and in grains, but is held at 0.09 W/(m K).", "By the fitted force constants, the lowest optical mode at Γ is 21 cm⁻¹, moving the atoms mostly along c, with 82% of its kinetic energy on Hg and 18% on Te; and the lowest mode of the waves that double the cell, at the zone-boundary point q = (0, 0, 1), is 11 cm⁻¹, with 78% of its kinetic energy on Hg and 22% on Te. Under 40 cm⁻¹ the fit can be off by tens of cm⁻¹, and can hide a weak instability.", "At 300 K its phonons are strongly damped. Heat then also shifts their frequencies, which is left out, and can change the value by a third or more.", "A separate calculation of its harmonic spectrum, by frozen waves, found no imaginary mode at its own wavevectors."]}, "run_times": {"this_property": ["Drawing of randomly displaced supercells: 1 s on 4 vCPUs (AMD EPYC).", "r²SCAN+rVV10 single point, 110 runs: from 9 s (32 atoms, 2×2×2 k-mesh) to 26 s (40 atoms, 12 k-points) on 16 vCPUs (AMD EPYC), summing to 27 min.", "r²SCAN+rVV10 single point, 34 runs: from 20 s (24 atoms, 6 k-points) to 27 s (24 atoms, 2×2×2 k-mesh) on 4 vCPUs (AMD EPYC), summing to 13 min.", "r²SCAN DFPT permittivity and Born charges with their ground state (8 atoms, 147 k-points, further k-points of its own for the field's response): 44 s on 16 vCPUs (AMD EPYC).", "phono3py and FourPhonon, phonon Boltzmann transport with three-phonon scattering and randomly sampled four-phonon processes, after a fit of force constants to given forces (8 atoms, 1,210 three-phonon q-points): 2.2 min on 16 vCPUs (AMD EPYC).", "Together these used 8.8 vCPU-hours."]}}